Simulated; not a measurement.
{"fragment": "Rh(CF3C(O)CC(CF3)O)", "formula": "RhC5O2F6", "face": "Rh(100)", "about": "Part of a network of reactions for the thermal atomic layer deposition of Rh on itself. The slab was cut from the crystal at rev-vdW-DF2's lattice (a = 3.811 Å), and is 7.6 Å thick, with its lowest 60% of atoms held. In rev-vdW-DF2 its surface energy is 14% above that of the lowest face that was tried, (111). In rev-vdW-DF2's tests of this slab with Cl, CO and an adatom, a finer k-mesh than the energies' moved an energy of adsorption by up to 0.01 eV (0.6%), a wider cell (where the site was the same) by 0.007 eV (0.4%), and more held layers by 0.02 eV (1.1%), where the percentages are of those energies' mean size.", "method": "Plane-wave PAW DFT. rev-vdW-DF2 made the structures and vibrations, from starts that learned potentials proposed, and r²SCAN+rVV10, optB88-vdW and RPBE are single points on those structures. optB88-vdW is close kin to rev-vdW-DF2, so their agreement shows little, and RPBE has no dispersion, so it binds large fragments too weakly. A star marks what is adsorbed. Each fragment is alone in its cell on a clean face, where a film that grows is crowded and rough. Energies are electronic, with no zero-point energy unless they say so. The slab is Rh125, with its lowest 75 atoms held, in a cell of 1.82 nm² by 25 Å, with a dipole correction. Its k-mesh is 2×2 shifted for structures and 3×3 shifted for energies, which are extrapolated from a Gaussian smearing of 0.2 eV. Each energy had a search for lower electronic states. rev-vdW-DF2's also tested for a magnet, and the other methods have spin only where it found one. Free molecules and solids were relaxed in rev-vdW-DF2 too, in cells and meshes of their own, and each method has one cutoff for them and the slab. Atoms count as bonded within 1.22 times the sum of their covalent radii plus 0.1 Å, and hollows of different stacking aren't told apart. Wavenumbers are with the slab held still, so by the reduced mass the stretch of a bond to one of its atoms is too low, by up to about half where that atom is much the lighter.", "search": "The learned potential PET-MAD relaxed 112 starts, which were made by docking it at random sites. It then tried 96 changes to the lowest. Another learned potential relaxed 144 more starts. DFT relaxed 5 of the proposed structures.", "known_errors": ["Against 9 binding energies of H, O and small molecules on Ru, Rh and Ir, derived from measurements, the mean absolute error was 0.33 eV (29% of the mean size) in rev-vdW-DF2, 0.49 (43%) in r²SCAN+rVV10, 0.33 (29%) in optB88-vdW and 0.29 (25%) in RPBE. In rev-vdW-DF2, all of them were too strong. RPBE's error is mostly that of NH₃ and two alkanes, which it binds too weakly or not at all. In rev-vdW-DF2, 7 differences between them of over 0.2 eV (0.61 on average) were 25% off, and 100% had the right sign. So rev-vdW-DF2 missed our pass mark (0.2 eV and 25%, with differences under 50% off and 85% right in sign). Trends between faces are barely tested. No measured case had a halogen, a precursor or a large ligand, or was on Mo or a compound.", "In all 26 whole reactions that were checked against tabulated enthalpies (of metal halides, carbonyls and RuO₄), all four methods put the way from the gaseous precursor to the film too far uphill, by a mean 1.6 to 1.9 eV a molecule (47% to 57% of the mean size). Their spread doesn't show this error, and how it's shared among the steps is unknown.", "A random 75 early fragments were searched again, about three times as hard and from another seed. In rev-vdW-DF2 that found a state over 0.1 eV lower (3% of a mean formation energy) in 6 of them, by at most 0.8 eV. The larger ones among them had had about 50 to 65 starts on PET-MAD, where later ones have 112."], "first_starts_that_became_something_else_on_PET-MAD": {"Rh(CF2C(O)CC(CF3)O)* + F*": 3, "Rh(CF3C(O)CC(CF)O)* + 2 F*": 1, "Rh* + CF3C(O)CC(CF3)O*": 1}, "formation_energy_eV": {"reaction": "Rh(solid) + 2 H2O(g) + 5 CH4(g) + 6 HF(g) → Rh(CF3C(O)CC(CF3)O)* + 15 H2(g)", "rev-vdW-DF2": 9.14, "r²SCAN+rVV10": 9.3, "optB88-vdW": 8.81, "RPBE": 12.51, "range": "3.70 eV, 37% of their mean size (0.49 eV without RPBE)", "signs": "agree"}, "in_rev-vdW-DF2": {"bonded": "Rh to 4 Rh; O to 2 Rh (×2); C to 1 Rh (×2); C to 2 Rh", "bonds_to_the_slab_Å": {"Rh1–Rh(s)": [2.46, 2.51, 2.59, 2.59], "O2–Rh(s)": [2.07, 2.26], "C3–Rh(s)": [2.31], "C4–Rh(s)": [2.0, 2.02], "C5–Rh(s)": [2.28], "O6–Rh(s)": [2.1, 2.19]}, "own_bonds_Å": {"O2–C3": 1.35, "C3–C4": 1.42, "C4–C5": 1.42, "C5–O6": 1.35, "C5–C7": 1.52, "C7–F8": 1.34, "C7–F9": 1.39, "C7–F10": 1.35, "C3–C11": 1.53, "C11–F12": 1.35, "C11–F13": 1.36, "C11–F14": 1.35}, "bader_charge_e": -1.12, "bader_charges_e": {"Rh1": 0.11, "O2": -0.98, "C3": 0.57, "C4": -0.2, "C5": 0.59, "O6": -0.98, "C7": 1.74, "F8": -0.63, "F9": -0.63, "F10": -0.61, "C11": 1.77, "F12": -0.63, "F13": -0.61, "F14": -0.63}, "work_function_eV": {"clean": 5.37, "with_it": 5.44}, "d_band_centre_of_the_bonded_atoms_when_clean_eV": -1.69, "largest_move_of_a_slab_atom_Å": 0.25, "wavenumbers_cm-1": "44 49 53 56 73 81 110 134 139 150 168 182 192 195 279 305 352 365 393 439 460 479 488 518 551 579 597 620 665 673 732 804 1001 1033 1058 1078 1107 1113 1177 1192 1230 1477", "poses_and_their_eV_above_it_on_the_structures_mesh": [["Rh to 4 Rh; O to 2 Rh (×2); C to 1 Rh (×2); C to 2 Rh", 0.0], ["Rh to 4 Rh; C to 2 Rh; C to 1 Rh; O to 2 Rh", 0.01], ["Rh to 4 Rh; O to 2 Rh; C to 2 Rh (×2)", 0.25], ["Rh to 4 Rh; O to 2 Rh; C to 1 Rh (×2); C to 2 Rh", 0.31], ["Rh to 4 Rh; C to 2 Rh; C to 1 Rh; O to 1 Rh", 0.32]], "structure_Å": "Rh1 0.00 0.00 1.74; O2 3.17 1.01 1.69; C3 3.63 -0.23 1.97; C4 2.99 -1.42 1.53; C5 2.37 -2.61 1.98; O6 2.81 -3.84 1.64; C7 1.56 -2.65 3.27; F8 0.51 -3.49 3.21; F9 1.05 -1.39 3.58; F10 2.33 -3.01 4.31; C11 4.54 -0.25 3.20; F12 5.08 -1.47 3.39; F13 3.81 0.05 4.31; F14 5.54 0.65 3.12; Rh(s) -1.17 -1.43 0.03; Rh(s) -1.15 1.33 0.03; Rh(s) 1.48 -1.49 0.21; Rh(s) 1.55 1.30 0.13; Rh(s) 4.37 1.35 0.03; Rh(s) 4.39 -1.36 0.11; Rh(s) 1.49 -4.16 0.04; Rh(s) 4.31 -4.09 0.06"}, "notes_on_the_results": {"doubts": ["It has a ligand that touches its Rh only by another atom than the usual O, which is 3.32 Å away."]}, "run_times": ["a search for a fragment's poses with the learned potential PET-MAD (139 atoms): 2,265 s on 16 vCPUs (Intel Xeon).", "relaxations with a learned potential, and not DFT (139 atoms): 34 s on one shared H100.", "rev-vdW-DF2 relaxation of a slab, 6 runs (125 to 139 atoms): 209 to 909 s each on 16 vCPUs (AMD EPYC, Intel Xeon).", "a run of the DFT code that needed more memory, 3 runs (125 to 139 atoms): 295 to 912 s each on 16 vCPUs (AMD EPYC, Intel Xeon).", "rev-vdW-DF2 single point on a slab, with a search for lower electronic states, 3 runs (125 to 139 atoms): 571 to 1,893 s each on 32 vCPUs (AMD EPYC, Intel Xeon).", "r²SCAN+rVV10 single point on a slab, with a search for lower electronic states, 2 runs (125 to 139 atoms): 561 to 987 s each on 16 vCPUs (Intel Xeon).", "optB88-vdW single point on a slab, with a search for lower electronic states, 2 runs (125 to 139 atoms): 151 to 172 s each on 16 vCPUs (AMD EPYC).", "RPBE single point on a slab, with a search for lower electronic states, 2 runs (125 to 139 atoms): 285 to 313 s each on 16 vCPUs (Intel Xeon).", "rev-vdW-DF2 single point on a slab, with a search for lower electronic states (125 atoms): 210 s on 16 vCPUs (Intel Xeon).", "rev-vdW-DF2 force constants of an adsorbate by finite differences in the DFT code, 3 runs (139 atoms): 1,182 to 1,720 s each on 16 vCPUs (AMD EPYC, Intel Xeon)."]}